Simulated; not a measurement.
{"series": "Guests put into the same voids of amorphous W₃₆Si₁₄N₅₀, in which only the guest changes", "guest": "Re", "host": "amorphous W₃₆Si₁₄N₅₀", "what": "One extra Re atom, put in turn into each cell's roomiest void and the roomiest that lies 4.5 Å or more from that, and the lowest way that was found out of the place in which it comes to rest. That can be the site of a host atom, which it has pushed away. These are single hops, often uphill or with neighbours moving too, and not a path across the film.", "method": "Plane-wave PAW DFT in our DFT code, in neutral cells at the host's own lattice, with a Gaussian smearing of 0.1 eV and no vibrational terms. r²SCAN relaxed the atoms to about 0.025 eV/Å, and ran climbing-image elastic bands to 0.06, at the one k-point (¼, ¼, ¼) and without the program's default test that a top has only one unstable direction. Its energies are single points with a search for lower electronic states, on a shifted 2×2×2 mesh, with a smooth cutoff centred on 510 eV, and are extrapolated to no smearing. PBEsol and RPBE have the same structures, scaled to the host's volume in that functional, with no relaxation or search of their own, so a very low barrier can come out negative. They start from r²SCAN's state, or for a foreign guest from V to Ni afresh, with a moment on it.", "search": "The learned potential PET-MAD-S 1.6 let the guest fall, up to six times, to any lower state that it found within 2 Å or behind a barrier under 0.3 eV. It then pulled it in up to 16 directions until it rested in a well 2 Å or more away, and relaxed up to six of those paths. r²SCAN ran up to four of the lowest. From r²SCAN's start, another learned potential then made bands to up to 32 points around the guest, and r²SCAN ran up to three of the lowest. Where r²SCAN met a lower start, both searches proposed again from there, for up to six rounds in all. r²SCAN's lowest band from the last start that moves the guest 1.8 Å or more is given, with any that ends in a well preferred. In 1 of the voids a like guest's result pointed to a much lower path or site, so its path, or its whole structure with this guest in its place, was tried too, with more rounds from any lower start. ", "definitions": "The solution energy is the cell's with the guest, less the host's and that of an atom of the guest's element. Where the host relaxed to a lower state once the guest was taken out, that state is the reference (host_settled_by_eV). The barrier is the path's top over its start, and the top over the element is the sum of those two. Any settling of the glass along the path counts in its top and end. Where the guest's resting place includes the chief moves of a still lower state, which the same cell reached once a guest was taken out in another run, that one is the reference (host_settled_in_another_run_by_eV). An element's reference is its crystal, relaxed in each functional: hexagonal close-packed Re. A rate is (kT/h) exp(−barrier/kT), with that prefactor assumed, for a guest that is already at the start. It ignores the hop back, and so is no rate of diffusion. Neighbours lie within 0.45 Å of the sum of the two covalent radii. Charges and volumes are Bader's, and are null where the program warned of unstable basins at or beside the guest, and for Be, whose charges proved erratic. Moments are Hirshfeld's, and in a host that is otherwise no magnet a small one on the cell alone may be an artefact. atoms_near lists those within 3.6 Å of the guest, by their x, y and z from it in Å. band is at the one k-point, and gives each image's distance of the guest from its start in Å, and its energy in eV. Of the other bands, an unfinished one was usually stopped as too high, so its top is no saddle, and one to no well ends under 0.05 eV below its top. band's_warnings are the program's own codes. estimated_change_at_a_relaxed_volume_eV comes from the pressures and the bulk modulus, and isn't included in any value.", "lab_check": "This missed its check. It rests on three loose measurements of Cu's activation energy, with a mark of 25% on average. The last probably includes the energy of solution, and our mean top over the element is 58% under it. We found no value that we could use for amorphous Ta–N, Ta–Si–N, Ti–Si–N, W–N or a carbide. In 32 scored cases in metallic glasses the same barrier was on average 53% off, and too low in all. So these single hops' barriers and rates shouldn't be taken for those of long-range diffusion. No solution energy was checked.", "known_errors": "Sites differ, so in nitrides and carbides a case's mean solution energy has a standard error of about 0.24 eV (34% of its typical size), and its mean barrier one of 0.23 eV (18%). In other hosts those are 0.16 eV (26%) and 0.18 eV (16%). A missed path leaves a barrier too high, and a missed site leaves a solution energy too high and usually its barrier too low. A settling of the glass that no run exposed counts as binding, and leaves a solution energy too low. The later rounds of the search lowered the first round's top by over 0.1 eV in 161 of 791 voids. In 5% of hops the motion across the top is chiefly the host's, so the barrier of the guest's own step may differ. In 15 cases, a search twice as hard from another seed moved 90 solution energies by a mean of 0.24 eV (31% of their mean size): 22 down and 14 up by over 0.1 eV, and at worst by 2.0. It moved 88 barriers by a mean of 0.29 eV (22% of their mean size): 22 down and 24 up by over 0.1 eV, and at worst by 2.5. It moved those 15 cases' mean barriers by a mean of 0.16 eV (12% of their mean size). Going from the one k-point to the mesh moved 1309 barriers of voids and vacancies by a mean of 0.05 eV (5% of their mean size), and a 3×3×3 mesh then moved 16 voids' barriers by a mean of 0.02 eV (1% of their mean size). VASP's r²SCAN, on the same structures, differed from 23 barriers by a mean of 0.005 eV (0.5% of their mean size). The test of a top's order left 13 voids' barriers unchanged, 12 of them in metallic glasses. Three more, in trial cells of nitrides, gave no comparison, as the repeat found a lower start. No larger cell was tried.", "the_host": {"cells": "3 periodic cells with no surface, chosen from four or five for a low energy and no strong Bragg peak, though so small a cell can be partly ordered or demixed. Learned potentials quenched them from the melt (NEP89, under 1 GPa, at about 100 K/ps; PET-MAD-S 1.6 at about 200 K/ps), with springs to keep hot anions from pairing. The learned PET-MAD-S 1.6 annealed each briefly and kept whichever of 410 or more local disturbances, swaps of unlike atoms among them, lowered it, and r²SCAN relaxed it to about zero stress. Such a glass can still settle further, and a deposited film can be more porous, less pure or crystalline.", "atoms_in_a_cell": {"N": 56, "Si": 16, "W": 40}, "in_r²SCAN_without_spin": {"density_g_cm3": 10.64, "one_cell's_rough_bulk_modulus_GPa": 210, "states_at_the_Fermi_level_per_eV_and_atom": 0.23}}, "over_the_voids": {"solution_energy_eV": {"count": 6, "r²SCAN's_range": [0.17, 2.64], "r²SCAN's_standard_error": 0.41, "methods'_agreement_beyond_0.05_eV": {"on_each_member's_sign": {"agree": 5, "disagree": 0, "too_close_to_tell": 1}, "on_each_pair's_order": {"agree": 13, "disagree": 2}}}, "barrier_eV": {"count": 6, "r²SCAN's_range": [1.02], "r²SCAN's_standard_error": 0.35, "methods'_agreement_beyond_0.05_eV": {"on_each_member's_sign": {"agree": 6, "disagree": 0}, "on_each_pair's_order": {"agree": 11, "disagree": 2, "too_close_to_tell": 2}}}, "top_over_the_element_eV": {"count": 6, "r²SCAN's_range": [1.34, 3.81], "r²SCAN's_standard_error": 0.33, "methods'_agreement_beyond_0.05_eV": {"on_each_member's_sign": {"agree": 6, "disagree": 0}, "on_each_pair's_order": {"agree": 12, "disagree": 2, "too_close_to_tell": 1}}}}, "voids": [{"cell": 1, "solution_energy_eV": {"r²SCAN": 1.67, "PBEsol": 1.59, "RPBE": 1.87}, "barrier_eV": {"r²SCAN": 1.04, "PBEsol": 0.89, "RPBE": 1.03}, "top_over_the_element_eV": {"r²SCAN": 2.71, "PBEsol": 2.48, "RPBE": 2.89}, "end_over_start_eV": {"r²SCAN": 0.75, "PBEsol": 0.81, "RPBE": 0.72}, "log10_of_the_hop's_rate_per_s": {"100 °C": {"r²SCAN": -1.1, "PBEsol": 0.9, "RPBE": -1.0, "spread": 2.0}, "400 °C": {"r²SCAN": 5.4, "PBEsol": 6.5, "RPBE": 5.5, "spread": 1.1}}, "in_r²SCAN": {"start's_distance_from_the_void_Å": 3.5, "at_the_start": {"neighbours": {"N": {"count": 3, "shortest_Å": 1.93, "mean_Å": 2.1}, "W": {"count": 6, "shortest_Å": 2.57, "mean_Å": 2.73}}, "charge_e": 0.5, "volume_Å³": 18.8, "moment_μB": 0.0, "atoms_near": "N 1.32 -0.45 -1.34; N -1.50 1.41 0.51; N 1.56 0.36 1.59; W 0.48 2.01 1.52; W -2.44 0.14 -1.07; W -0.35 -1.38 -2.34; W -2.21 0.00 1.69; W 1.98 1.57 -1.21; W -0.71 2.58 -0.95; N -2.17 -2.06 -1.14; N 0.56 2.19 -2.44; N -2.04 -2.05 1.86; N -2.02 1.64 -2.29"}, "host_atoms_displaced_over_1_Å_at_the_start": {"N": 1, "W": 1}, "rise_in_the_cell's_pressure_on_insertion_GPa": 1.47, "estimated_change_at_a_relaxed_volume_eV": {"solution_energy": -0.04, "barrier": 0.03}, "at_the_top": {"neighbours": {"N": {"count": 3, "shortest_Å": 1.91, "mean_Å": 1.94}, "W": {"count": 6, "shortest_Å": 2.55, "mean_Å": 3.12}}, "charge_e": 0.98, "volume_Å³": 21.7, "moment_μB": 0.7, "cell's_moment_μB": 1.7, "moment's_size_in_each_method_μB": {"r²SCAN": 0.7, "PBEsol": 0.0, "RPBE": 0.2}, "atoms_near": "N 0.84 0.42 1.66; N -0.15 0.10 -1.92; N -1.85 0.70 -0.09; W -0.75 1.84 1.60; W 1.02 1.85 -1.75; W -1.52 -1.07 -2.52; W 1.32 -0.53 -3.06; W -1.87 2.72 -0.80; N 2.02 2.74 -0.29; N 0.22 -3.45 0.11; W 2.22 2.06 1.71; N -0.70 2.50 -2.43"}, "moving_most_across_the_top": "the guest", "at_the_end": {"neighbours": {"N": {"count": 3, "shortest_Å": 2.04, "mean_Å": 2.08}, "Si": {"count": 1, "shortest_Å": 2.73, "mean_Å": 2.73}, "W": {"count": 4, "shortest_Å": 2.43, "mean_Å": 2.8}}, "charge_e": 0.81, "volume_Å³": 17.3, "moment_μB": 0.0}, "jump_Å": 3.03, "neighbours_left_behind": 5, "other_atoms_that_moved_over_1_Å": ["N 1.1"], "band": [[0.0, 0.0], [0.3, 0.65], [0.4, 0.83], [0.6, 0.67], [0.8, 0.86], [1.2, 1.08], [1.5, 0.81], [1.5, 0.49], [2.1, 0.31], [2.6, 0.58], [3.0, 0.7]], "band's_warnings": ["neb_end_point"], "other_bands'_tops_eV": ["1.52", "1.27 (unfinished)", "1.82 (unfinished)", "2.73 (unfinished)"], "moved_with_spin": false, "rise_in_the_cell's_pressure_from_start_to_top_GPa": -0.87}}, {"cell": 1, "solution_energy_eV": {"r²SCAN": 2.64, "PBEsol": 2.29, "RPBE": 2.95}, "barrier_eV": {"r²SCAN": 1.16, "PBEsol": 1.15, "RPBE": 0.78}, "top_over_the_element_eV": {"r²SCAN": 3.81, "PBEsol": 3.44, "RPBE": 3.73}, "end_over_start_eV": {"r²SCAN": -0.18, "PBEsol": -0.26, "RPBE": -0.61}, "log10_of_the_hop's_rate_per_s": {"100 °C": {"r²SCAN": -2.8, "PBEsol": -2.6, "RPBE": 2.3, "spread": 5.1}, "400 °C": {"r²SCAN": 4.4, "PBEsol": 4.6, "RPBE": 7.3, "spread": 2.9}}, "in_r²SCAN": {"start's_distance_from_the_void_Å": 0.4, "at_the_start": {"neighbours": {"N": {"count": 5, "shortest_Å": 2.0, "mean_Å": 2.23}, "Si": {"count": 1, "shortest_Å": 2.69, "mean_Å": 2.69}, "W": {"count": 4, "shortest_Å": 2.66, "mean_Å": 2.89}}, "charge_e": 0.93, "volume_Å³": 15.1, "moment_μB": 0.0}, "host_atoms_displaced_over_1_Å_at_the_start": {}, "rise_in_the_cell's_pressure_on_insertion_GPa": 0.24, "estimated_change_at_a_relaxed_volume_eV": {"solution_energy": 0.0, "barrier": -0.09}, "at_the_top": {"neighbours": {"N": {"count": 4, "shortest_Å": 1.94, "mean_Å": 2.22}, "Si": {"count": 1, "shortest_Å": 2.51, "mean_Å": 2.51}, "W": {"count": 5, "shortest_Å": 2.53, "mean_Å": 2.87}}, "charge_e": 0.58, "volume_Å³": 17.3, "moment_μB": 0.0, "cell's_moment_μB": 0.2, "atoms_near": "N 1.02 1.16 1.17; N -1.08 -1.84 -0.32; N 0.05 -0.18 -2.27; N -2.19 0.39 -1.15; Si -1.42 -1.02 -1.80; W 2.01 1.42 -0.60; W -1.12 -1.18 1.94; W 1.67 -0.54 2.12; N 0.69 2.51 -1.81; W -0.18 1.87 2.56; N 0.58 -2.24 2.27; Si 0.11 1.41 -2.96; W 3.09 -1.25 -0.48; N 3.31 0.33 0.85; Si -3.42 0.32 0.16; N 1.88 -2.15 -2.02; N -1.42 0.34 3.18"}, "moving_most_across_the_top": "the guest", "at_the_end": {"neighbours": {"N": {"count": 4, "shortest_Å": 2.01, "mean_Å": 2.12}, "Si": {"count": 1, "shortest_Å": 2.68, "mean_Å": 2.68}, "W": {"count": 7, "shortest_Å": 2.62, "mean_Å": 2.85}}, "charge_e": 0.74, "volume_Å³": 13.6, "moment_μB": 0.0}, "jump_Å": 3.57, "neighbours_left_behind": 8, "other_atoms_that_moved_over_1_Å": [], "band": [[0.0, 0.0], [0.0, 0.11], [0.7, 1.03], [1.3, 0.24], [1.4, 0.78], [2.0, 1.19], [2.9, 1.07], [3.3, 0.38], [3.4, 0.07], [3.4, 0.72], [3.6, -0.17]], "other_bands'_tops_eV": ["1.28", "1.36", "1.37 (unfinished)", "1.45 (unfinished)", "1.56 (unfinished)"], "moved_with_spin": false, "rise_in_the_cell's_pressure_from_start_to_top_GPa": 1.98}}, {"cell": 2, "solution_energy_eV": {"r²SCAN": 0.17, "PBEsol": 0.23, "RPBE": 0.36}, "barrier_eV": {"r²SCAN": 2.54, "PBEsol": 2.14, "RPBE": 2.49}, "top_over_the_element_eV": {"r²SCAN": 2.71, "PBEsol": 2.38, "RPBE": 2.86}, "end_over_start_eV": {"r²SCAN": 1.95, "PBEsol": 1.64, "RPBE": 1.83}, "log10_of_the_hop's_rate_per_s": {"100 °C": {"r²SCAN": -21.4, "PBEsol": -16.1, "RPBE": -20.8, "spread": 5.3}, "400 °C": {"r²SCAN": -5.9, "PBEsol": -2.9, "RPBE": -5.5, "spread": 3.0}}, "in_r²SCAN": {"start's_distance_from_the_void_Å": 2.9, "at_the_start": {"neighbours": {"N": {"count": 3, "shortest_Å": 1.93, "mean_Å": 2.04}, "Si": {"count": 1, "shortest_Å": 2.82, "mean_Å": 2.82}, "W": {"count": 5, "shortest_Å": 2.44, "mean_Å": 2.74}}, "charge_e": 0.67, "volume_Å³": 16.5, "moment_μB": 0.0}, "host_atoms_displaced_over_1_Å_at_the_start": {"N": 1}, "rise_in_the_cell's_pressure_on_insertion_GPa": 1.81, "estimated_change_at_a_relaxed_volume_eV": {"solution_energy": -0.05, "barrier": 0.05}, "at_the_top": {"neighbours": {"N": {"count": 3, "shortest_Å": 2.12, "mean_Å": 2.26}, "Si": {"count": 3, "shortest_Å": 2.63, "mean_Å": 2.74}, "W": {"count": 5, "shortest_Å": 2.5, "mean_Å": 2.77}}, "charge_e": 0.33, "volume_Å³": 15.9, "moment_μB": 0.0}, "moving_most_across_the_top": "W, 2.5 Å from the guest", "at_the_end": {"neighbours": {"N": {"count": 2, "shortest_Å": 1.95, "mean_Å": 2.05}, "Si": {"count": 3, "shortest_Å": 2.55, "mean_Å": 2.71}, "W": {"count": 5, "shortest_Å": 2.53, "mean_Å": 2.82}}, "charge_e": 0.3, "volume_Å³": 16.8, "moment_μB": 0.0}, "jump_Å": 2.02, "neighbours_left_behind": 4, "other_atoms_that_moved_over_1_Å": ["N 1.0"], "band": [[0.0, 0.0], [0.2, 0.2], [0.5, 0.73], [1.1, 1.76], [1.5, 2.15], [1.7, 2.56], [2.0, 1.95]], "other_bands'_tops_eV": ["3.49", "3.75", "3.06 (unfinished)", "3.66 (unfinished)", "3.66 (unfinished)"], "moved_with_spin": false, "rise_in_the_cell's_pressure_from_start_to_top_GPa": -2.29}}, {"cell": 2, "solution_energy_eV": {"r²SCAN": 1.35, "PBEsol": 0.96, "RPBE": 1.42}, "barrier_eV": {"r²SCAN": 1.12, "RPBE": 1.37}, "top_over_the_element_eV": {"r²SCAN": 2.47, "PBEsol": 2.59, "RPBE": 2.79}, "end_over_start_eV": {"r²SCAN": 0.46, "PBEsol": 0.98, "RPBE": 0.72}, "log10_of_the_hop's_rate_per_s": {"100 °C": {"r²SCAN": -2.2, "PBEsol": -9.2, "RPBE": -5.6, "spread": 7.0}, "400 °C": {"r²SCAN": 4.8, "PBEsol": 0.9, "RPBE": 2.9, "spread": 3.9}}, "in_r²SCAN": {"start's_distance_from_the_void_Å": 1.7, "at_the_start": {"neighbours": {"N": {"count": 3, "shortest_Å": 1.98, "mean_Å": 2.05}, "Si": {"count": 1, "shortest_Å": 2.55, "mean_Å": 2.55}, "W": {"count": 5, "shortest_Å": 2.54, "mean_Å": 2.79}}, "charge_e": 0.68, "volume_Å³": 15.7, "moment_μB": 0.0}, "host_atoms_displaced_over_1_Å_at_the_start": {}, "rise_in_the_cell's_pressure_on_insertion_GPa": 1.22, "estimated_change_at_a_relaxed_volume_eV": {"solution_energy": -0.02, "barrier": -0.03}, "at_the_top": {"neighbours": {"N": {"count": 2, "shortest_Å": 1.94, "mean_Å": 1.98}, "Si": {"count": 2, "shortest_Å": 2.48, "mean_Å": 2.51}, "W": {"count": 6, "shortest_Å": 2.36, "mean_Å": 2.96}}, "charge_e": 0.32, "volume_Å³": 18.1, "moment_μB": 0.0, "cell's_moment_μB": 0.3}, "moving_most_across_the_top": "the guest", "at_the_end": {"neighbours": {"N": {"count": 3, "shortest_Å": 1.93, "mean_Å": 2.05}, "Si": {"count": 2, "shortest_Å": 2.45, "mean_Å": 2.73}, "W": {"count": 6, "shortest_Å": 2.56, "mean_Å": 2.94}}, "charge_e": 0.77, "volume_Å³": 14.8, "moment_μB": 0.0}, "jump_Å": 3.07, "neighbours_left_behind": 6, "other_atoms_that_moved_over_1_Å": ["W 1.8"], "band": [[0.0, 0.0], [0.3, 0.0], [0.5, 0.11], [1.1, 0.14], [1.4, 0.24], [1.6, 0.56], [2.1, 0.58], [2.4, 1.02], [2.9, 0.77], [3.0, 0.78], [3.1, 0.49]], "band's_warnings": ["neb_end_point"], "other_bands'_tops_eV": ["1.26 (unfinished)", "1.34 (unfinished)", "2.63 (unfinished)", "2.86 (unfinished)"], "moved_with_spin": false, "rise_in_the_cell's_pressure_from_start_to_top_GPa": 0.53}}, {"cell": 3, "doubts": ["Some of these results are doubtful; see the notes after them."], "solution_energy_eV": {"r²SCAN": 0.32, "PBEsol": 0.1, "RPBE": 0.6}, "barrier_eV": {"r²SCAN": 1.02, "PBEsol": 0.9, "RPBE": 1.31}, "top_over_the_element_eV": {"r²SCAN": 1.34, "PBEsol": 1.0, "RPBE": 1.9}, "end_over_start_eV": {"r²SCAN": 0.91, "PBEsol": 0.87, "RPBE": 1.19}, "log10_of_the_hop's_rate_per_s": {"100 °C": {"r²SCAN": -0.9, "PBEsol": 0.8, "RPBE": -4.8, "spread": 5.6}, "400 °C": {"r²SCAN": 5.5, "PBEsol": 6.4, "RPBE": 3.4, "spread": 3.0}}, "host_settled_by_eV": {"r²SCAN": 0.78}, "in_r²SCAN": {"start's_distance_from_the_void_Å": 1.5, "at_the_start": {"neighbours": {"N": {"count": 2, "shortest_Å": 2.01, "mean_Å": 2.03}, "Si": {"count": 2, "shortest_Å": 2.49, "mean_Å": 2.74}, "W": {"count": 6, "shortest_Å": 2.66, "mean_Å": 2.91}}, "charge_e": 0.37, "volume_Å³": 17.5, "moment_μB": 0.0, "atoms_near": "N -2.01 0.12 -0.03; N 1.81 -0.03 -0.95; Si 0.10 -0.67 2.40; W -0.57 -2.59 -0.28; W -1.68 1.14 1.74; W 2.02 -1.84 0.33; W 1.08 1.91 1.86; Si 2.29 1.64 -1.01; N -0.34 -2.31 1.88; N -1.07 -2.02 -2.08; N 1.40 2.75 -0.04; W -2.30 -1.57 1.59; W -0.65 3.20 0.28; N -1.68 0.36 -3.16"}, "host_atoms_displaced_over_1_Å_at_the_start": {"N": 1}, "rise_in_the_cell's_pressure_on_insertion_GPa": -0.01, "estimated_change_at_a_relaxed_volume_eV": {"solution_energy": 0.0, "barrier": 0.0}, "at_the_top": {"neighbours": {"N": {"count": 4, "shortest_Å": 1.96, "mean_Å": 2.07}, "W": {"count": 6, "shortest_Å": 2.63, "mean_Å": 3.08}}, "charge_e": 1.31, "volume_Å³": 15.5, "moment_μB": 0.0, "atoms_near": "N -0.89 -1.71 -0.37; N 1.71 0.46 1.08; N -1.78 0.81 -0.84; N 1.40 -0.40 -1.56; W -0.62 -1.89 1.72; W 2.71 -0.90 -0.21; N -1.95 0.56 2.09; W -2.34 -1.08 -1.67; W -1.00 2.67 -1.42; Si 2.18 2.12 1.02; N 0.46 1.81 -2.62; N -0.92 -0.90 -3.09; W 1.99 -1.31 2.35; W -3.28 -0.14 0.85; N -0.95 3.31 0.40; N 1.95 2.93 -0.46"}, "moving_most_across_the_top": "the guest", "at_the_end": {"neighbours": {"N": {"count": 4, "shortest_Å": 1.89, "mean_Å": 2.03}, "W": {"count": 7, "shortest_Å": 2.85, "mean_Å": 3.2}}, "charge_e": 1.42, "volume_Å³": 15.7, "moment_μB": 0.0}, "jump_Å": 2.23, "neighbours_left_behind": 7, "other_atoms_that_moved_over_1_Å": [], "band": [[0.0, 0.0], [0.5, 0.3], [1.0, 0.3], [1.3, 0.33], [1.9, 0.92], [2.1, 1.01], [2.2, 0.88]], "other_bands'_tops_eV": ["1.01", "1.44 (unfinished)"], "proposed_paths_that_gave_no_band": 1, "moved_with_spin": false, "rise_in_the_cell's_pressure_from_start_to_top_GPa": -1.51}, "notes_on_the_results": {"doubts": ["The host settled by 0.8 eV around this guest, so its cell is no longer quite the one that other guests met."]}}, {"cell": 3, "solution_energy_eV": {"r²SCAN": 0.22, "PBEsol": 0.05, "RPBE": 0.46}, "end_over_start_eV": {"PBEsol": 2.52, "RPBE": 2.32}, "log10_of_the_hop's_rate_per_s": {"100 °C": {"r²SCAN": -26.3, "PBEsol": -27.3, "RPBE": -23.3, "spread": 4.0}, "400 °C": {"r²SCAN": -8.6, "PBEsol": -9.1, "RPBE": -6.9, "spread": 2.2}}, "host_settled_in_another_run_by_eV": {"r²SCAN": 0.83}, "in_r²SCAN": {"start's_distance_from_the_void_Å": 3.2, "at_the_start": {"neighbours": {"N": {"count": 5, "shortest_Å": 2.03, "mean_Å": 2.19}, "Si": {"count": 2, "shortest_Å": 2.73, "mean_Å": 2.82}, "W": {"count": 4, "shortest_Å": 2.55, "mean_Å": 2.88}}, "charge_e": 1.16, "volume_Å³": 14.0, "moment_μB": 0.0, "atoms_near": "N -0.16 -2.03 -0.04; N 0.82 0.43 -1.90; N 1.85 0.55 0.97; N -0.13 -0.75 2.12; N -0.76 2.27 -0.07; W -2.35 0.98 -0.17; W -1.04 -0.46 -2.42; Si -1.54 0.18 2.25; W -2.26 -1.64 -0.16; Si 1.44 -0.06 2.52; Si 0.67 -2.82 -1.32; N 0.62 -1.88 -2.73; W -0.56 -2.99 1.72; N -1.14 1.75 2.86"}, "host_atoms_displaced_over_1_Å_at_the_start": {"W": 3}, "rise_in_the_cell's_pressure_on_insertion_GPa": -0.59, "estimated_change_at_a_relaxed_volume_eV": {"solution_energy": 0.01, "barrier": -0.09}, "at_the_top": {"neighbours": {"N": {"count": 4, "shortest_Å": 1.95, "mean_Å": 2.0}, "Si": {"count": 1, "shortest_Å": 2.65, "mean_Å": 2.65}, "W": {"count": 5, "shortest_Å": 2.62, "mean_Å": 3.03}}, "charge_e": 1.51, "volume_Å³": 14.0, "moment_μB": 0.5, "cell's_moment_μB": 0.7, "moment's_size_in_each_method_μB": {"r²SCAN": 0.5, "PBEsol": 0.0, "RPBE": 0.2}}, "moving_most_across_the_top": "the guest", "at_the_end": {"neighbours": {"N": {"count": 5, "shortest_Å": 1.94, "mean_Å": 2.09}, "Si": {"count": 1, "shortest_Å": 2.61, "mean_Å": 2.61}, "W": {"count": 6, "shortest_Å": 2.75, "mean_Å": 3.06}}, "charge_e": 1.49, "volume_Å³": 13.6, "moment_μB": 0.0}, "jump_Å": 2.53, "neighbours_left_behind": 7, "other_atoms_that_moved_over_1_Å": [], "band": [[0.0, 0.0], [0.4, 0.7], [1.1, 1.16], [1.1, 1.24], [1.1, 1.59], [1.2, 1.32], [1.2, 1.64], [1.8, 2.63], [2.2, 2.95], [2.5, 2.51]], "other_bands'_tops_eV": ["3.08", "3.13", "2.82 (to no well)", "3.21 (unfinished)", "3.46 (unfinished)"], "proposed_paths_that_gave_no_band": 2, "moved_with_spin": false, "rise_in_the_cell's_pressure_from_start_to_top_GPa": 1.88}}], "run_times": ["a search for paths on the learned potential PET-MAD-S 1.6 (113 atoms): 8,850 s on 16 vCPUs (Intel Xeon).", "r²SCAN relaxations and elastic bands in our DFT code, for a guest in a void, 16 runs (113 atoms): 48 to 144 s each on one H100.", "searches for saddles and their ends with a learned potential, and not DFT, 7 runs (113 atoms): 88 to 138 s each on one shared H100.", "searches for lower electronic states, and single points in r²SCAN, PBEsol and RPBE, in our DFT code, 8 runs (112 to 113 atoms): 32 to 107 s each on one H100.", "a search for paths on the learned potential PET-MAD-S 1.6, 2 runs (113 atoms): 2,213 to 2,658 s each on 4 vCPUs (AMD EPYC, AMD EPYC 9755).", "r²SCAN relaxation of an element's crystal in our DFT code (2 atoms): 13 s on 8 vCPUs (AMD EPYC).", "PBEsol relaxation of an element's crystal in our DFT code (2 atoms): 9 s on 8 vCPUs (AMD EPYC).", "RPBE relaxation of an element's crystal in our DFT code (2 atoms): 10 s on 8 vCPUs (AMD EPYC).", "searches for lower electronic states, and single points in r²SCAN, PBEsol and RPBE, in our DFT code, 2 runs (112 atoms): 36 to 47 s each on one H200."]}